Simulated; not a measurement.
{"formula": "Ti3Ge", "space_group": "I4/mmm", "property": "magnetic moments under pressure", "method": {"name": "r²SCAN, from cells of slightly less and more volume with the shape and atoms relaxed, at 0 K", "program": "dft", "known_error": "In our tests of r²SCAN on three strongly magnetic metals, the net moment's fall with pressure was within 12% of the measured one in two of them, but three times too small in YFe₂, and in 29 crystals whose d ln m/d ln V was 1 or more, another meta-GGA found no magnetic order in half, and typically differed by a factor of two in the rest."}, "notes": ["The remaining notes are on the crystal's structure and ground state.", "r²SCAN can give a metal moments that are too large, or that the real one lacks, and can choose the wrong order."], "caution": "The crystal's structure or ground state is in some doubt; see the notes after the results.", "structure": {"cell": {"a": 3.878, "c": 8.599}, "sites": [["Ti", "2a", 0, 0, 0], ["Ti", "4d", 0, 0.5, 0.25], ["Ge", "2b", 0, 0, 0.5]], "relaxed_in": "r²SCAN", "starting_structure": "a calculated one from the Open Quantum Materials Database"}, "values": {"log_moment_slope_with_log_volume": 7.1, "hydrostatic_bulk_modulus_GPa": 120}, "ground_state": {"method": "r²SCAN", "program": "dft", "energy_above_hull_meV_per_atom": 82, "magnetic_order": "antiferromagnetic"}, "notes_on_the_results": {"notes": ["With 2% less and more volume (steps of 0.02 in ln V), and the shape and atoms relaxed, in the same magnetic order, the pressure changes by +2.49 and −2.30 GPa, which is a bulk modulus of 120 GPa. Each 1% of volume changes a by 0.31% and c by 0.37%.", "The integral of the spin density's size, which is 0.41 μB per atom, changes by −15.27% when squeezed and by +13.11% when stretched, so d ln m/d ln V is 7.10.", "The remaining notes are on the crystal's structure and ground state.", "Another structure of this formula, one built by analogy in space group P4_2/n, lies 76 meV per atom below the crystal.", "Another structure of this formula, one from the Materials Project in space group I-4, lies 66 meV per atom below the crystal."]}, "run_times": {"this_property": ["r²SCAN relaxation in a fixed cell, 7 runs (8 atoms, 800 k-points, spin-polarised): from 10 s to 36 s (both of those: 1 step) on 16 vCPUs, summing to 2.5 min."]}}